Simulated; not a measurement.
{"material": "amorphous SiO₂/largely crystalline HfO₂ with an oxide layer of P, at 10.9×10¹⁴ cations/cm²", "family": "thinner and thicker dipole layers between amorphous silica and largely crystalline hafnia", "design": {"dopant": "P", "codopant": null, "share": 50, "cations": 12}, "added_cations_1e14_per_cm2": {"P": 10.88}, "method": "Learned potentials made this structure. NEP89 quenched the two films, and PET-MAD relaxed them, and then, with every mass set to 25 u, melted the middle of the stack at 5000 K, held it at 3200 K for 4.5 ps, cooled it to 1400 K in 9 ps and then to 100 K, and relaxed it. r²SCAN at 500 eV (PAW, Γ point, dipole correction) then relaxed it for up to 12 steps, towards 0.12 eV/Å. Atoms tagged 0 stayed where the potentials put them, and those tagged 2 moved as one body. The undoped stacks' and crystalline oxides' values were calculated beforehand in the DFT code, with the same PAW files. A threshold shift is the vacuum step of a blank, which is the same stack with a layer of HfO₂, less this stack's. In trials with P alone, at eight cations a cell, no chain of bonds joined the silica to the hafnia in 3 of 16 cells. The shift of such a cell is that of two separate faces with the oxide between them, and not of a bonded gate stack. The blank's layer has as many cations as this one. What HSE06 adds to the blank is taken from a blank with eight. No cell was tested for whether bonds still join the silica to the hafnia.", "check_against_measurements": "At this dose the method failed its check. With La, Al and Y, mean shifts from the blank were 0.37 V off, where predicting no shift gives 0.29, though the three came out in the measured order. From the stack with no layer, which wasn't the check's zero, they were 0.20 V off. The measured values were interpolated or scaled from other doses, and the other elements and quantities are unchecked at this one. No measured shift was compared for P.", "limits": "There is no silicon channel, gate metal or fixed charge, and the layer was put at the interface by hand. The potentials have no explicit long-range electrostatics. PET-MAD's energies favour large dipoles more than r²SCAN's do, so it probably exaggerates differences between layers. The slab's free faces can set its gap. The melt's height is fixed by an assumed volume for each oxide, which the added thickness mostly repeats.", "note": "This is one small glass. Its step scatters from glass to glass by 0.6 to 1.2 V, depending on the layer, so only the mean of many is a prediction. A state's shares are as the DFT code divides it among the atoms, and another division would give other shares.", "zero_of_the_shifts": "The blank only adds HfO₂ to HfO₂, which should shift nothing, yet its vacuum step lies 0.41 ± 0.05 V from that of the stack with no layer, for an unknown cause. So the zero of these shifts is unsure by about that much, and those from the blank were mostly more negative than the measured ones.", "threshold_shift_of_all_cells_V": {"mean": -1.039, "standard_error": 0.156, "cells": 119, "mean_from_the_stack_with_no_layer": -0.634}, "left_out_of_the_mean_because": "the gap was under 0.2 eV", "r2SCAN": {"vacuum_step_hafnia_less_silica_eV": -3.589, "slab_gap_eV": 0.024, "highest_filled_state_shares": {"O": 0.94, "Si": 0.05, "Hf": 0.0, "P": 0.0}, "lowest_empty_state_shares": {"O": 0.41, "Si": 0.0, "Hf": 0.58, "P": 0.01}, "threshold_shift_V": 2.12, "largest_force_left_eV_per_angstrom": 0.801, "dopants": {"P": {"effective_coordination_number": 3.84, "oxygen_bond_angstrom": 1.534, "share_of_its_oxygens_on_Si": 0.22, "share_of_its_oxygens_on_Hf": 0.48}}, "Si_O_Si_bridges": 43, "oxygens_on_one_Si": 11, "O_O_bonds": 0}, "structure_from_the_learned_potentials": {"cell_angstrom": [10.5, 10.5, 32.0], "elements": "O O Si O O O O O O O Si O O O Si Si O O Si Si O O Si Si O O Si O Si Si O Si Si Si Si Si O Si Si O Si O Si O O O O O Si O O O O O O Si O O O O O O O Si O O Si O O O O O O Hf Hf Hf O O O Hf O O O O O Hf O O O Hf Hf Hf O O O Hf O O O O O Hf O O O O O O O Hf O O O O Hf O Hf O O Hf Hf O O O Hf O O O O O Hf O Hf Hf Hf Hf O Hf O O O Hf O Hf O O P O O P P O O O O O O O P O O O O O P O O O O P O O P O P O O O P P P O P O O O", "tags": "101000101101001011110110100000111000111111111010111100001000001000010111221122212111221111121222212112122121221211111212211122222221111211122221111111111111111111111111111111111111111111", "positions_angstrom": [[8.543, 8.609, 9.952], [10.096, 2.97, 5.956], [1.153, 10.001, 11.082], [10.276, 7.886, 8.079], [8.275, 9.634, 7.436], [0.673, 5.413, 7.198], [8.942, 1.87, 10.383], [6.567, 9.819, 5.291], [1.442, 6.718, 9.71], [2.403, 3.602, 18.828], [7.968, 6.648, 6.305], [6.982, 6.415, 14.276], [10.433, 0.871, 7.501], [6.603, 4.826, 8.297], [6.956, 7.771, 13.406], [10.237, 1.318, 5.946], [6.789, 3.846, 13.763], [7.846, 10.436, 11.572], [6.097, 2.364, 13.47], [2.674, 7.61, 10.38], [8.426, 7.992, 5.449], [4.942, 1.392, 11.088], [5.967, 5.15, 14.168], [3.906, 7.888, 7.855], [3.569, 6.585, 11.231], [9.047, 0.356, 5.322], [1.273, 0.52, 8.332], [5.052, 3.951, 6.476], [8.095, 9.594, 5.823], [8.754, 8.41, 8.388], [5.562, 3.816, 10.434], [5.057, 6.517, 11.782], [4.454, 2.695, 10.154], [2.573, 0.771, 5.792], [4.541, 2.48, 6.926], [5.128, 10.182, 5.956], [1.471, 1.052, 11.483], [1.621, 2.42, 10.57], [8.789, 9.074, 11.445], [8.294, 8.003, 12.532], [6.68, 4.841, 9.913], [5.636, 7.886, 12.503], [8.743, 1.324, 14.448], [3.017, 3.187, 10.763], [2.184, 8.806, 11.383], [2.347, 10.496, 7.227], [0.079, 1.214, 17.371], [4.578, 6.407, 7.706], [9.424, 3.45, 9.938], [8.209, 4.424, 10.382], [6.233, 6.205, 10.68], [0.354, 3.463, 10.72], [7.896, 7.128, 7.874], [5.435, 1.147, 6.638], [3.135, 2.264, 6.13], [9.962, 4.317, 6.918], [4.775, 1.863, 12.51], [4.354, 2.448, 8.533], [2.32, 7.533, 7.616], [6.473, 6.124, 5.948], [8.878, 5.3, 6.195], [1.109, 0.936, 5.111], [3.794, 8.345, 9.403], [0.96, 6.769, 8.092], [9.624, 3.639, 8.365], [4.681, 8.892, 6.841], [5.628, 5.337, 7.099], [1.674, 1.906, 9.038], [3.78, 10.468, 5.032], [10.27, 9.544, 11.796], [7.13, 9.939, 16.78], [0.937, 9.946, 9.472], [5.811, 5.666, 24.957], [7.066, 2.164, 26.539], [3.01, 4.066, 20.805], [5.495, 2.181, 22.704], [8.534, 5.668, 25.144], [5.812, 2.165, 24.956], [5.774, 0.415, 26.913], [3.58, 7.204, 21.189], [5.772, 7.421, 26.913], [1.724, 0.588, 22.45], [0.318, 9.034, 21.195], [9.424, 2.142, 21.554], [0.519, 3.917, 26.905], [9.65, 7.416, 25.432], [3.373, 3.298, 16.471], [10.228, 7.485, 23.323], [6.968, 3.778, 22.607], [3.016, 0.34, 20.889], [8.637, 0.204, 21.833], [7.068, 9.163, 26.539], [6.937, 0.609, 22.699], [3.286, 2.167, 25.153], [5.814, 9.161, 24.955], [9.649, 3.916, 25.431], [0.52, 0.416, 26.906], [9.879, 0.292, 23.326], [8.536, 9.165, 25.145], [4.563, 3.896, 23.384], [7.334, 6.233, 21.665], [4.398, 7.419, 25.443], [2.079, 5.86, 20.843], [8.216, 7.414, 26.962], [2.961, 3.916, 26.965], [4.934, 7.374, 23.159], [5.773, 3.919, 26.914], [1.647, 3.711, 22.213], [8.213, 3.916, 26.957], [1.811, 9.165, 26.538], [9.867, 3.969, 23.327], [0.519, 7.416, 26.906], [3.383, 9.149, 22.008], [0.121, 8.707, 18.732], [8.661, 4.078, 21.556], [8.067, 5.653, 17.512], [0.513, 2.162, 22.889], [0.562, 5.66, 24.949], [9.887, 5.547, 21.29], [1.812, 5.664, 26.537], [7.068, 5.666, 26.538], [2.217, 7.196, 22.868], [4.534, 0.468, 23.374], [4.146, 6.654, 19.011], [9.649, 0.417, 25.433], [3.284, 9.169, 25.153], [2.96, 0.417, 26.968], [3.284, 5.668, 25.151], [0.559, 2.164, 24.951], [8.215, 0.415, 26.96], [4.4, 0.417, 25.444], [1.326, 0.252, 19.71], [9.499, 7.205, 17.958], [1.22, 8.925, 23.015], [5.535, 9.363, 22.688], [4.4, 3.919, 25.442], [5.181, 10.468, 20.828], [5.784, 5.445, 22.89], [7.662, 8.763, 21.862], [0.561, 9.162, 24.951], [8.532, 2.165, 25.144], [1.813, 2.166, 26.537], [2.958, 7.416, 26.966], [0.695, 5.746, 22.697], [8.69, 8.125, 16.27], [7.156, 1.4, 14.375], [10.242, 2.476, 16.749], [5.816, 2.946, 17.166], [8.176, 4.073, 19.553], [7.248, 7.582, 20.89], [0.16, 9.768, 19.827], [4.54, 5.331, 21.284], [6.221, 2.165, 20.473], [3.25, 8.823, 19.533], [9.701, 2.368, 15.273], [4.932, 5.436, 12.977], [5.239, 8.688, 17.912], [9.096, 3.317, 17.412], [7.983, 9.286, 15.663], [9.0, 10.331, 15.132], [9.285, 10.448, 19.908], [10.172, 5.337, 18.566], [9.312, 1.454, 12.898], [8.07, 7.573, 19.614], [2.313, 3.956, 17.37], [4.919, 2.504, 14.752], [6.983, 8.968, 14.546], [2.412, 5.484, 17.243], [5.169, 4.842, 15.581], [2.061, 6.805, 16.342], [0.959, 3.532, 16.665], [7.127, 2.27, 12.008], [4.968, 3.334, 16.046], [2.952, 7.915, 17.145], [5.43, 1.095, 19.767], [4.045, 1.294, 19.189], [4.681, 0.235, 16.507], [6.283, 0.393, 18.632], [8.835, 4.608, 18.308], [5.668, 10.14, 17.372], [3.87, 7.991, 18.413], [5.734, 7.92, 20.785], [8.287, 1.404, 11.696], [2.492, 6.682, 14.968], [3.749, 2.237, 21.506], [0.614, 7.077, 16.691]]}, "structure_after_r2SCAN": {"cell_angstrom": [10.5, 10.5, 32.0], "elements": "O O Si O O O O O O O Si O O O Si Si O O Si Si O O Si Si O O Si O Si Si O Si Si Si Si Si O Si Si O Si O Si O O O O O Si O O O O O O Si O O O O O O O Si O O Si O O O O O O Hf Hf Hf O O O Hf O O O O O Hf O O O Hf Hf Hf O O O Hf O O O O O Hf O O O O O O O Hf O O O O Hf O Hf O O Hf Hf O O O Hf O O O O O Hf O Hf Hf Hf Hf O Hf O O O Hf O Hf O O P O O P P O O O O O O O P O O O O O P O O O O P O O P O P O O O P P P O P O O O", "tags": "101000101101001011110110100000111000111111111010111100001000001000010111221122212111221111121222212112122121221211111212211122222221111211122221111111111111111111111111111111111111111111", "positions_angstrom": [[8.532, 8.682, 9.94], [10.096, 2.97, 5.956], [1.172, 10.002, 11.071], [10.276, 7.886, 8.079], [8.275, 9.634, 7.436], [0.673, 5.413, 7.198], [8.909, 1.934, 10.475], [6.567, 9.819, 5.291], [1.442, 6.703, 9.705], [2.245, 3.907, 18.892], [7.968, 6.648, 6.305], [6.956, 6.63, 14.384], [10.433, 0.871, 7.501], [6.603, 4.826, 8.297], [6.922, 7.874, 13.355], [10.237, 1.318, 5.946], [6.857, 4.037, 14.069], [7.84, 10.506, 11.647], [6.148, 2.538, 13.842], [2.672, 7.582, 10.4], [8.426, 7.992, 5.449], [4.801, 0.901, 10.63], [5.982, 5.327, 14.342], [3.906, 7.888, 7.855], [3.521, 6.553, 11.306], [9.047, 0.356, 5.322], [1.273, 0.52, 8.332], [5.052, 3.951, 6.476], [8.095, 9.594, 5.823], [8.754, 8.41, 8.388], [5.726, 3.496, 10.418], [5.017, 6.452, 11.834], [4.544, 2.374, 10.177], [2.573, 0.771, 5.792], [4.541, 2.48, 6.926], [5.128, 10.182, 5.956], [1.466, 1.045, 11.47], [1.71, 2.417, 10.57], [8.776, 9.157, 11.431], [8.272, 8.073, 12.516], [6.655, 4.68, 9.924], [5.617, 7.876, 12.446], [8.856, 1.391, 14.508], [3.134, 3.09, 10.784], [2.169, 8.78, 11.393], [2.347, 10.496, 7.227], [-0.092, 1.645, 17.722], [4.578, 6.407, 7.706], [9.462, 3.468, 9.956], [8.247, 4.456, 10.37], [6.13, 6.004, 10.742], [0.409, 3.459, 10.704], [7.896, 7.128, 7.874], [5.435, 1.147, 6.638], [3.135, 2.264, 6.13], [9.962, 4.317, 6.918], [4.799, 2.152, 13.213], [4.354, 2.448, 8.533], [2.32, 7.533, 7.616], [6.473, 6.124, 5.948], [8.878, 5.3, 6.195], [1.109, 0.936, 5.111], [3.801, 8.28, 9.421], [0.96, 6.769, 8.092], [9.624, 3.639, 8.365], [4.681, 8.892, 6.841], [5.628, 5.337, 7.099], [1.661, 1.905, 9.032], [3.78, 10.468, 5.032], [10.269, 9.567, 11.775], [6.829, 10.242, 16.615], [0.956, 9.929, 9.461], [5.802, 5.956, 24.984], [7.056, 2.454, 26.565], [2.926, 4.355, 20.799], [5.464, 2.461, 22.695], [8.525, 5.958, 25.17], [5.802, 2.454, 24.983], [5.764, 0.705, 26.94], [3.458, 7.503, 21.145], [5.763, 7.711, 26.94], [1.677, 0.864, 22.514], [-0.074, 9.484, 21.33], [9.389, 2.394, 21.592], [0.509, 4.206, 26.932], [9.641, 7.706, 25.458], [3.332, 3.758, 16.586], [10.149, 7.767, 23.363], [6.911, 4.076, 22.577], [2.93, 0.653, 20.9], [8.626, 0.438, 21.847], [7.058, 9.453, 26.565], [6.907, 0.872, 22.688], [3.277, 2.457, 25.179], [5.805, 9.451, 24.982], [9.639, 4.206, 25.457], [0.51, 0.706, 26.932], [9.835, 0.604, 23.386], [8.526, 9.455, 25.171], [4.554, 4.179, 23.426], [7.227, 6.51, 21.647], [4.389, 7.709, 25.47], [1.969, 6.138, 20.838], [8.206, 7.704, 26.988], [2.951, 4.206, 26.992], [4.88, 7.68, 23.217], [5.763, 4.208, 26.94], [1.592, 4.03, 22.253], [8.204, 4.206, 26.984], [1.801, 9.455, 26.565], [9.802, 4.256, 23.343], [0.509, 7.706, 26.932], [3.263, 9.447, 21.998], [-0.039, 8.919, 18.873], [8.6, 4.312, 21.526], [7.865, 5.928, 17.659], [0.474, 2.466, 22.899], [0.552, 5.95, 24.976], [9.782, 5.817, 21.292], [1.803, 5.954, 26.564], [7.058, 5.956, 26.565], [2.101, 7.514, 22.83], [4.505, 0.755, 23.397], [4.04, 6.898, 19.013], [9.64, 0.707, 25.459], [3.274, 9.459, 25.179], [2.95, 0.707, 26.994], [3.275, 5.958, 25.178], [0.549, 2.454, 24.977], [8.206, 0.705, 26.987], [4.39, 0.707, 25.471], [1.21, 0.438, 19.792], [9.334, 7.478, 17.96], [1.12, 9.256, 23.018], [5.48, 9.654, 22.671], [4.391, 4.208, 25.468], [5.085, 10.751, 20.82], [5.702, 5.749, 22.896], [7.525, 9.031, 21.892], [0.551, 9.451, 24.977], [8.522, 2.455, 25.171], [1.803, 2.456, 26.564], [2.949, 7.706, 26.993], [0.61, 6.038, 22.68], [8.327, 8.351, 16.431], [7.308, 1.605, 14.669], [10.184, 2.746, 16.819], [5.465, 3.813, 17.999], [8.25, 4.155, 19.52], [7.121, 7.865, 20.894], [-0.033, 10.066, 19.857], [4.418, 5.643, 21.341], [6.177, 2.399, 20.49], [3.15, 9.066, 19.524], [9.883, 2.38, 15.336], [4.921, 5.522, 13.163], [5.145, 8.909, 17.916], [8.975, 3.729, 17.157], [7.781, 9.493, 15.637], [8.982, 10.39, 15.264], [9.123, 10.811, 19.842], [10.066, 5.606, 18.505], [9.358, 1.446, 12.968], [7.939, 7.901, 19.633], [2.201, 4.285, 17.429], [5.392, 2.714, 15.662], [6.92, 9.165, 14.44], [2.137, 5.823, 17.374], [5.241, 5.207, 15.832], [1.881, 7.083, 16.376], [0.917, 3.769, 16.691], [7.178, 2.366, 12.27], [5.036, 3.824, 16.576], [2.85, 8.167, 17.136], [5.342, 1.385, 19.75], [3.934, 1.63, 19.253], [4.305, 0.416, 16.661], [6.123, 0.684, 18.571], [8.739, 4.852, 18.267], [5.447, 10.389, 17.339], [3.767, 8.232, 18.395], [5.608, 8.202, 20.807], [8.251, 1.483, 11.79], [2.294, 6.864, 15.012], [3.707, 2.557, 21.568], [0.455, 7.481, 16.716]]}, "run_times": ["melt and quench of 2 cells with the learned potential PET-MAD, 64 runs (186 atoms): 3,452 to 8,199 s each on 4 vCPUs (AMD EPYC, Intel Xeon).", "r²SCAN relaxation, 126 runs (186 atoms): 158 to 898 s each on 16 vCPUs (AMD EPYC, Intel Xeon).", "HSE06 single point, 4 runs (186 atoms): 742 to 1,096 s each on 16 vCPUs (AMD EPYC)."]}